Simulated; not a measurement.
{"formula": "Tl2PaSb2Se6", "space_group": "C2/m", "property": "band gap", "method": {"name": "HSE06, without phonons or spin–orbit coupling", "program": "dft", "known_error": "We have no test on such magnets, and in our tests on four magnetic dioxides of actinides HSE06 missed the measured gap by 0.3 eV on average."}, "notes": ["Whether the gap is direct is judged in the zone of the magnetic cell, which is twice as large as the crystal's primitive cell and folds its bands.", "Spin–orbit coupling, which is left out, may narrow this gap.", "In our tests on 202 insulators with thallium, it took 0.15 eV off the gap in the median, and up to 1.0.", "HSE06 with spin–orbit coupling isn't set up here for magnets.", "The remaining notes are on the crystal's structure and ground state.", "Few compounds of Pa have been made, so a missing competing phase is likelier than usual.", "A partly filled 5f shell has several states in r²SCAN, and a calculation can end in one that is up to 0.1 eV per atom above the lowest, with another gap and another ranking of the magnetic orders.", "r²SCAN puts the filled 5f levels of protactinium too high and the empty ones too low, so the real gap may be much wider than r²SCAN's.", "The ground state's band edges weren't searched for again with spin–orbit coupling, so its gap with that may be too wide. The ground state's two gaps alone don't show whether spin–orbit coupling has inverted the bands.", "r²SCAN+rVV10 can choose the wrong magnetic order, or give one to a crystal that really has none."], "caution": "The crystal's structure or ground state is in some doubt; see the notes after the results.", "values": {"band_gap_eV": 1.86, "gap_type": "direct", "least_direct_gap_eV": 1.86, "band_gap_with_spin_orbit_eV": null}, "structure": {"cell": {"a": 7.169, "b": 12.55, "c": 7.958, "beta": 107.79}, "sites": [["Tl", "4g", 0, 0.1649, 0], ["Pa", "2c", 0, 0, 0.5], ["Sb", "4h", 0, 0.3317, 0.5], ["Se", "4i", 0.2634, 0, 0.2899], ["Se", "8j", 0.236, 0.166, 0.7084]], "relaxed_in": "r²SCAN+rVV10", "starting_structure": "a calculated one from the Alexandria database"}, "ground_state": {"method": "r²SCAN+rVV10", "program": "dft", "energy_above_hull_meV_per_atom": 45, "band_gap_eV": 0.54, "band_gap_with_spin_orbit_eV": 0.27, "magnetic_order": "antiferromagnetic"}, "notes_on_the_results": {"notes": ["The remaining notes are on the crystal's structure and ground state.", "The ground state's moments on protactinium are the spins alone, without the orbital moments that spin–orbit coupling brings. The real moments on protactinium, and their order, may be quite different, or they may vanish."]}, "run_times": {"this_property": ["HSE06 single point with band energies, 2 runs (22 atoms, 12 k-points, bands at 7 k-points, spin-polarised): 14 to 20 min each on 32 vCPUs.", "PBEsol+U single point, 2 runs (22 atoms, 4 k-points, spin-polarised): 30 s to 2.5 min each on 4 vCPUs (Intel Xeon).", "PBEsol+U search for the lowest filling of the orbitals (22 atoms, 4 k-points, spin-polarised, light settings): 2.1 min on 4 vCPUs (Intel Xeon).", "Together these used 19 vCPU-hours."]}}